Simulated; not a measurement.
{"formula": "Ti4V(PO4)6", "space_group": "R-3", "property": "electric field gradients and quadrupole couplings", "method": {"name": "r²SCAN+U (U = 1.4 eV on Ti and 1 eV on V)", "program": "dft", "known_error": "In our tests on 74 crystals, none a known magnet or with a U, 83 quadrupole couplings lay typically 10% from the measured ones, but small ones can be far off, and in four salts with nearly degenerate d orbitals Fe's Mössbauer splittings were mostly 1.6 to 3 times too large."}, "notes": ["The gradients are for atoms at rest. Vzz is the tensor's principal value of largest size. A coupling is the size of eQVzz/h, for the isotope's tabulated quadrupole moment Q (Stone, IAEA, INDC(NDS)-0833, 2021). A site's number counts its element's sites in the structure's order.", "The gradients are those of the magnetic state, whose order, uneven filling of the orbitals or slight distortion can give a site a gradient or an asymmetry that the structure's symmetry forbids. Where it makes a site's atoms differ, the largest is given. An NQR line leaves out the hyperfine field of that order, which would split it.", "The remaining notes are on the crystal's structure and ground state.", "In our tests on oxides, the gap in r²SCAN with a U missed measured ones by 0.5 eV on average, and was about as often too wide as too narrow.", "r²SCAN+U can choose the wrong magnetic order, or give one to a crystal that really has none."], "caution": "The crystal's structure or ground state is in some doubt; see the notes after the results.", "structure": {"cell": {"a": 8.583, "c": 20.738}, "sites": [["Ti", "6c", 0, 0, 0.1458], ["Ti", "6c", 0, 0, 0.3676], ["V", "3a", 0, 0, 0], ["P", "18f", 0.0067, 0.2911, 0.7465], ["O", "18f", 0.0102, 0.1917, 0.8079], ["O", "18f", 0.0123, 0.1922, 0.6871], ["O", "18f", 0.024, 0.197, 0.418], ["O", "18f", 0.0263, 0.8418, 0.9225]], "relaxed_in": "r²SCAN+U (U = 1.4 eV on Ti and 1 eV on V)", "starting_structure": "a guess, made by putting other elements into another crystal's structure, and relaxing or resizing it with learned potentials"}, "values": {"sites": {"Ti1": {"Vzz_1e21_V_per_m2": -0.32, "asymmetry": 0.0, "isotope": "49Ti", "quadrupole_coupling_size_MHz": 1.94, "highest_NQR_line_MHz": 0.416}, "Ti2": {"Vzz_1e21_V_per_m2": 1.8, "asymmetry": 0.0, "isotope": "49Ti", "quadrupole_coupling_size_MHz": 10.8, "highest_NQR_line_MHz": 2.31}, "V": {"Vzz_1e21_V_per_m2": -1.13, "asymmetry": 0.0, "Vzz_axis": "along c", "isotope": "51V", "quadrupole_coupling_size_MHz": 1.42, "highest_NQR_line_MHz": 0.305}, "P": {"Vzz_1e21_V_per_m2": -1.68, "asymmetry": 0.57}, "O1": {"Vzz_1e21_V_per_m2": 9.77, "asymmetry": 0.05, "isotope": "17O", "quadrupole_coupling_size_MHz": 6.05, "highest_NQR_line_MHz": 1.81}, "O2": {"Vzz_1e21_V_per_m2": 9.84, "asymmetry": 0.09, "isotope": "17O", "quadrupole_coupling_size_MHz": 6.09, "highest_NQR_line_MHz": 1.82}, "O3": {"Vzz_1e21_V_per_m2": 9.32, "asymmetry": 0.17, "isotope": "17O", "quadrupole_coupling_size_MHz": 5.77, "highest_NQR_line_MHz": 1.72}, "O4": {"Vzz_1e21_V_per_m2": 9.48, "asymmetry": 0.64, "isotope": "17O", "quadrupole_coupling_size_MHz": 5.87, "highest_NQR_line_MHz": 1.65}}}, "ground_state": {"method": "r²SCAN+U", "program": "dft", "energy_above_hull_meV_per_atom": 0, "magnetic_order": "ferromagnetic", "kind_of_order_is_decided_in_this_method": false}, "notes_on_the_results": {"notes": ["By Löwdin's projections, V's d orbitals hold 3.44 electrons, and dxy + dx²−y² − (dxz + dyz)/2 − dz² is +0.18, with z along the axis of Vzz. These counts move charge from anions to cations, so they compare only between sites with like neighbours, and to about 0.03 electron. A positive imbalance makes Vzz more positive, but uneven p orbitals, which aren't counted, often outweigh it.", "The remaining notes are on the crystal's structure and ground state.", "The magnetic order is undecided, since the lowest states are too close to rank with confidence. The spins lie 8.5 Å or more apart and hardly couple, so they would be paramagnetic at all but the lowest temperatures."]}, "run_times": {"this_property": ["r²SCAN+U single point with electric field gradients (35 atoms, 128 k-points, spin-polarised): 42 s on 16 vCPUs (AMD EPYC).", "r²SCAN+U single point (35 atoms, 128 k-points, spin-polarised): 47 s on 16 vCPUs (AMD EPYC).", "Together these used 24 vCPU-minutes."]}}